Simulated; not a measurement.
{"formula": "KNaMoBr6", "space_group": "P-31c", "property": "orbital make-up of the electronic states", "method": {"name": "r²SCAN+U+rVV10 (U = 2.7 eV on Mo), with Löwdin's projections of the states", "program": "our DFT code", "known_error": "In our tests on eleven compounds of Cr to Ni, VASP's U, which acts on other orbitals than our DFT code's, gave the d states 1 to 9 points more of the valence edge, in one made the lowest empty state another band's, and moved the d states' centre up by up to 0.4 eV and the anion's p down by up to 0.6 in the five where those were compared, while another choice of orbitals often changes a share by 10 to 60% of itself."}, "notes": ["Our DFT code projects the states on free atoms' orbitals, made orthogonal by Löwdin's method, and our own script averages over energy, so counts and shares are approximate.", "A shell's centre is the mean energy of the middle 80% of its filled states, over all its element's atoms, and its marks are the means around their 10% and 90% points. Its count includes its share of the bonds, so a formally empty shell has one too.", "Energies are from the valence-band top, and states are counted down to −17 eV. A shell may have gaps between its marks, so its centre is a mean and needn't be a level. Weight in a distant band can pull a mark far out, and the centre too.", "The U lowers the filled states of the shell that it acts on and raises the empty ones, so these figures depend on its size.", "The shares of the highest filled and the lowest empty state are means over any states that are degenerate with them. Those within 0.3 eV can differ, since a flatter band nearby can outweigh that state.", "The rest of the states lies in shells that aren't named, such as most elements' outer s, or in no orbital, as between the atoms. Most metals' empty p shells aren't projected on, so their neighbours' counts and shares take in part of that weight.", "These states are calculated without spin–orbit coupling, which would split Br 4p.", "The remaining notes are on the crystal's structure and ground state.", "r²SCAN+U+rVV10 can choose the wrong magnetic order, or give one to a crystal that really has none."], "caution": "The crystal's structure or ground state is in some doubt; see the notes after the results.", "values": {"filled_shells": {"K 3p": {"electrons_per_atom": 6.0, "centre_eV": -12.04, "lower_mark_eV": -12.1, "upper_mark_eV": -12.0}, "Mo 4d": {"electrons_per_atom": 4.5, "centre_eV": -3.0, "lower_mark_eV": null, "upper_mark_eV": -0.5}, "Br 4p": {"electrons_per_atom": 5.4, "centre_eV": -1.54, "lower_mark_eV": -3.2, "upper_mark_eV": -0.4}}, "shares_within_0.3_eV_of_the_valence_band_top_percent": {"Br 4p": 76, "Mo 4d": 22, "the rest": 1}, "shares_within_0.3_eV_of_the_conduction_band_bottom_percent": {"Mo 4d": 64, "Br 4p": 33, "the rest": 2}, "shares_of_the_highest_filled_state_percent": {"Br 4p": 76, "Mo 4d": 23, "the rest": 1}, "shares_of_the_lowest_empty_state_percent": {"Mo 4d": 71, "Br 4p": 25, "the rest": 4}, "other_spins_edge_below_the_valence_band_top_eV": 0.31, "other_spins_edge_above_the_conduction_band_bottom_eV": 1.55, "top_and_bottom_have_opposite_spins": false}, "structure": {"cell": {"a": 7.225, "c": 13.032}, "sites": [["K", "2b", 0, 0, 0], ["Na", "2c", "1/3", "2/3", 0.25], ["Mo", "2d", "2/3", "1/3", 0.25], ["Br", "12i", 0.0378, 0.3855, 0.6359]], "relaxed_in": "r²SCAN+U+rVV10 (U = 2.7 eV on Mo)", "starting_structure": "a calculated one from the Alexandria database"}, "ground_state": {"method": "r²SCAN+U+rVV10", "program": "our DFT code", "energy_above_hull_meV_per_atom": 76, "magnetic_order": "ferromagnetic"}, "notes_on_the_results": {"notes": ["Part of Mo 4d lies far down, among the s bands, which pull its lower mark down to −6.1 eV, so that isn't given as a value.", "The highest energy at which K 3p holds most of the states is −12.01 eV, and the next band begins 8.05 eV above that.", "The remaining notes are on the crystal's structure and ground state.", "The electrons with a U may settle in several states, and this is the lowest that a search found in this cell.", "The gap in r²SCAN+U+rVV10 may be too narrow, but a U on Mo or W can also open a gap in a crystal that is really a metal."]}, "run_times": {"this_property": ["Our DFT code, r²SCAN+U+rVV10 single point with density of states (18 atoms, 75 k-points, 405-point k-mesh for the density of states, spin-polarised): 79 s on 16 vCPUs (Intel Xeon)."]}}